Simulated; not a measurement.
{"formula": "Rb2HfI2Cl4", "space_group": "I4/mmm", "property": "Bader charges", "method": {"name": "r²SCAN+rVV10, with Bader's analysis of the density", "program": "our DFT code", "known_error": "In our tests on over 100 crystals, our DFT code's and VASP's mean charges of an element differed by 0.01 e in the median, and by about 0.3 e at most, in perchlorates, where our DFT code's match a calculation with all the electrons."}, "notes": ["A Bader charge is not an oxidation state: in a salt it's usually smaller, and in an alloy it also counts how the atoms share the space.", "Our own script averages the atoms' charges, and gives any maximum of the density on a bond between two like atoms of a non-metal or metalloid to those atoms.", "The values leave out spin–orbit coupling.", "The remaining notes are on the crystal's structure and ground state.", "The gap of a halide in r²SCAN+rVV10 is typically 25 to 35% too narrow, by our tests.", "With spin–orbit coupling a gap in r²SCAN+rVV10 is usually too narrow, so it needn't be nearer the real one than the gap without."], "structure": {"cell": {"a": 7.471, "c": 10.726}, "sites": [["Rb", "4d", 0, 0.5, 0.25], ["Hf", "2a", 0, 0, 0], ["I", "4e", 0, 0, 0.2668], ["Cl", "8h", 0.2308, 0.2308, 0]], "relaxed_in": "r²SCAN+rVV10", "starting_structure": "a calculated one from the Alexandria database"}, "values": {"mean_charges_e": {"Rb": 0.87, "Hf": 2.37, "I": -0.62, "Cl": -0.72}, "mean_basin_volumes_Å3": {"Rb": 29.7, "Hf": 12.1, "I": 47.0, "Cl": 33.3}}, "ground_state": {"method": "r²SCAN+rVV10", "program": "our DFT code", "energy_above_hull_meV_per_atom": 20, "magnetic_order": "none"}, "run_times": {"this_property": ["Our DFT code, r²SCAN+rVV10 single point with Bader charges (9 atoms, 5×5×5 k-mesh): 34 s on 4 vCPUs (Intel Xeon)."]}}